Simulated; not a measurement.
{"material": "amorphous SiO₂/largely crystalline HfO₂ with an oxide layer of 75% Ba and 25% Gd", "family": "dipole layers between amorphous silica and largely crystalline hafnia", "design": {"dopant": "Gd", "codopant": "Ba", "share": 75}, "added_cations_1e14_per_cm2": {"Ba": 5.44, "Gd": 1.81}, "method": "Learned potentials made this structure. NEP89 quenched the two films, and PET-MAD relaxed them, and then, with every mass set to 25 u, melted the middle of the stack at 5000 K, held it at 3200 K for 4.5 ps, cooled it to 1400 K in 9 ps and then to 100 K, and relaxed it. r²SCAN in VASP at 420 eV (PAW, Γ point, dipole correction) then relaxed it for up to 12 steps, towards 0.12 eV/Å. Atoms tagged 0 stayed where the potentials put them, and those tagged 2 moved as one body. A threshold shift is the vacuum step of a blank, which is the same stack with a layer of HfO₂, less this stack's. The learned potential is poor for open 4f shells, so it melted Y in place of Gd, and only the DFT relaxation tells the two apart. There Gd is trivalent, with its 4f electrons held in the core, so their levels are left out of the gap. Our DFT code has no PAW file of Eu, Gd or Yb with 4f in the core, so VASP calculated these cells. The undoped ones are our DFT code's.", "check_against_measurements": "This method missed its check: for six elements, differences between mean shifts were 0.32 V off, where 0.25 was allowed and predicting no change gives 0.44. That supports a large change's direction, and not its size. The other quantities are unchecked. No measured shift was compared for Ba. Measured with Gd alone, in other stacks: about −0.35 V from a cap of unknown dose, though +0.11 V without the gate's silicon overlayer (Caraveo-Frescas et al., Applied Physics Letters, 2012).", "limits": "There is no silicon channel, gate metal or fixed charge, and the layer was put at the interface by hand. The potentials have no explicit long-range electrostatics. PET-MAD's energies favour large dipoles more than r²SCAN's do, so it probably exaggerates differences between layers. The slab's free faces can set its gap. The melt's height is fixed by an assumed volume for each oxide, which the added thickness mostly repeats.", "note": "This is one small glass. Its step scatters from glass to glass by 0.6 to 1.2 V, depending on the layer, so only the mean of many is a prediction. A state's shares are of its weight inside VASP's PAW spheres, and another division would give other shares.", "zero_of_the_shifts": "The blank only adds HfO₂ to HfO₂, which should shift nothing, yet its vacuum step lies 0.26 ± 0.05 V from that of the stack with no layer, for an unknown cause. So the zero of these shifts is unsure by about that much, and those from the blank were mostly more negative than the measured ones.", "threshold_shift_of_all_cells_V": {"mean": -1.005, "standard_error": 0.079, "cells": 126, "mean_from_the_stack_with_no_layer": -0.74}, "r2SCAN": {"vacuum_step_hafnia_less_silica_eV": -1.399, "slab_gap_eV": 3.449, "highest_filled_state_shares": {"Si": 0.01, "O": 0.98, "Hf": 0.0, "Ba": 0.01, "Gd": 0.0}, "lowest_empty_state_shares": {"Si": 0.0, "O": 0.12, "Hf": 0.87, "Ba": 0.01, "Gd": 0.0}, "threshold_shift_V": -0.514, "largest_force_left_eV_per_angstrom": 0.769, "dopants": {"Ba": {"effective_coordination_number": 5.13, "oxygen_bond_angstrom": 2.726, "share_of_its_oxygens_on_Si": 0.56, "share_of_its_oxygens_on_Hf": 0.44}, "Gd": {"effective_coordination_number": 5.26, "oxygen_bond_angstrom": 2.262, "share_of_its_oxygens_on_Si": 0.56, "share_of_its_oxygens_on_Hf": 0.44}}, "Si_O_Si_bridges": 44, "oxygens_on_one_Si": 9, "O_O_bonds": 0}, "structure_from_the_learned_potentials": {"cell_angstrom": [10.5, 10.5, 30.0], "elements": "Si Si O O O O Si Si O Si Si Si O O Si O O O O O Si Si Si O Si Si O O Si Si O Si O O O O O Si Si O O O O O O O O O O O Si O Si O O O Si O O O Si O O O O O O O O Si Si O O O O O O O O Hf Hf O Hf Hf O O Hf O O Hf Hf O O O Hf O O O O O O O Hf O O Hf Hf Hf Hf O O Hf Hf O O O Hf Hf O O O O O O Hf O O Hf Hf O O O O Hf O O Hf O O O Hf O Hf O Ba Gd Ba O O O O Ba O O Ba Ba Ba O O Gd O", "tags": "01010001011101111101010101100000111011110001101110110101101000011001101012222211222222211221121212121111111222211221222111212212121221111122111111111111111111111", "positions_angstrom": [[0.085, 1.847, 6.454], [0.966, 7.995, 9.353], [5.733, 1.923, 9.117], [1.016, 5.06, 14.266], [9.48, 2.924, 5.823], [9.494, 8.159, 6.394], [8.336, 3.964, 6.45], [3.632, 10.491, 12.944], [6.788, 7.422, 6.164], [4.059, 3.075, 13.539], [6.882, 1.125, 9.924], [10.362, 3.857, 14.402], [6.843, 3.628, 5.875], [5.419, 3.157, 12.641], [5.419, 9.17, 10.834], [2.942, 6.545, 15.015], [7.66, 9.5, 13.766], [0.492, 2.453, 14.965], [8.656, 5.58, 6.346], [0.015, 8.182, 13.055], [0.212, 9.227, 6.745], [9.17, 4.391, 11.525], [4.4, 2.756, 8.722], [7.644, 3.994, 12.1], [8.275, 7.118, 6.826], [8.898, 6.79, 9.74], [2.29, 6.905, 12.552], [4.267, 8.167, 5.383], [3.259, 9.254, 6.133], [3.869, 7.798, 8.501], [1.657, 8.867, 6.022], [5.261, 3.991, 6.136], [7.068, 1.486, 11.515], [8.892, 7.898, 10.954], [2.116, 9.727, 12.931], [4.216, 2.88, 5.511], [4.268, 10.149, 11.454], [6.963, 2.62, 12.669], [9.371, 7.218, 12.369], [3.835, 3.474, 10.007], [1.594, 2.156, 5.905], [10.28, 0.24, 6.258], [2.362, 7.375, 8.929], [4.764, 8.006, 9.844], [9.914, 3.46, 12.845], [8.092, 7.309, 8.446], [8.352, 1.43, 9.31], [3.311, 1.626, 13.151], [3.29, 4.493, 13.089], [3.715, 9.208, 7.704], [6.874, 8.132, 13.436], [10.46, 6.735, 9.285], [5.203, 6.975, 6.062], [6.114, 8.24, 11.964], [8.313, 3.641, 8.03], [1.196, 8.64, 10.814], [1.504, 8.315, 12.365], [0.012, 2.103, 8.056], [8.296, 5.411, 10.29], [4.516, 6.73, 7.502], [3.172, 1.799, 6.182], [5.078, 5.465, 5.436], [3.427, 1.845, 7.793], [4.482, 3.2, 15.065], [9.794, 3.397, 10.328], [3.462, 0.288, 5.626], [4.916, 3.97, 7.748], [4.508, 9.864, 14.078], [6.462, 10.046, 9.954], [9.313, 2.744, 8.924], [2.408, 5.734, 13.754], [0.502, 9.185, 8.364], [9.992, 5.762, 12.044], [4.258, 4.314, 22.804], [1.782, 2.559, 24.562], [4.591, 6.064, 24.616], [9.841, 2.557, 24.617], [1.782, 6.061, 24.563], [4.28, 0.699, 18.505], [5.916, 9.885, 18.27], [3.148, 9.561, 23.089], [7.031, 9.562, 24.561], [5.736, 7.81, 24.191], [0.484, 4.306, 24.192], [4.258, 0.812, 22.805], [1.73, 7.812, 22.604], [0.483, 7.808, 24.19], [5.93, 10.135, 20.382], [0.724, 9.366, 20.091], [0.487, 0.807, 24.192], [8.399, 9.56, 23.089], [7.948, 4.199, 19.097], [3.024, 9.996, 20.867], [9.511, 0.808, 22.804], [9.461, 4.266, 20.452], [6.981, 7.807, 22.604], [8.304, 5.854, 21.076], [1.782, 9.559, 24.562], [0.645, 8.746, 17.498], [7.032, 6.063, 24.564], [7.17, 1.009, 18.401], [2.272, 7.34, 18.89], [6.351, 4.336, 20.394], [0.492, 2.914, 20.237], [6.066, 6.513, 20.001], [1.105, 7.394, 20.51], [7.725, 7.725, 20.357], [3.147, 6.063, 23.089], [5.733, 0.81, 24.192], [4.59, 9.56, 24.616], [7.028, 2.559, 24.561], [2.449, 9.44, 18.351], [9.614, 9.43, 18.475], [9.841, 6.058, 24.614], [1.731, 4.31, 22.606], [4.812, 6.29, 17.142], [8.398, 2.557, 23.09], [8.398, 6.058, 23.089], [4.588, 2.564, 24.617], [7.595, 8.675, 18.566], [8.424, 2.644, 21.088], [4.409, 8.542, 18.542], [9.508, 4.306, 22.805], [2.04, 4.184, 18.183], [3.148, 2.562, 23.089], [6.98, 0.81, 22.605], [9.138, 0.005, 16.709], [5.733, 4.312, 24.193], [7.599, 0.909, 20.356], [6.978, 4.312, 22.606], [2.952, 2.389, 20.932], [1.731, 0.812, 22.604], [9.509, 7.809, 22.802], [4.301, 6.524, 18.981], [5.928, 7.346, 14.46], [0.536, 5.472, 20.191], [4.388, 0.942, 20.441], [2.905, 6.083, 20.946], [4.259, 7.812, 22.802], [9.841, 9.558, 24.616], [1.02, 0.886, 20.478], [9.621, 7.545, 19.59], [2.28, 4.202, 20.097], [5.905, 2.37, 20.585], [0.907, 6.193, 16.852], [7.427, 0.27, 15.446], [2.893, 1.936, 16.578], [9.593, 0.733, 19.557], [2.904, 9.714, 16.508], [7.506, 2.064, 14.065], [5.953, 9.626, 16.339], [6.422, 5.04, 15.603], [8.083, 7.004, 13.288], [4.507, 4.485, 19.596], [10.172, 0.841, 13.075], [5.308, 5.209, 10.806], [9.736, 2.375, 17.45], [9.312, 4.432, 15.489], [1.649, 0.854, 18.632], [4.311, 8.245, 15.703], [8.339, 9.549, 21.043]]}, "structure_after_r2SCAN": {"cell_angstrom": [10.5, 10.5, 30.0], "elements": "Si Si O O O O Si Si O Si Si Si O O Si O O O O O Si Si Si O Si Si O O Si Si O Si O O O O O Si Si O O O O O O O O O O O Si O Si O O O Si O O O Si O O O O O O O O Si Si O O O O O O O O Hf Hf O Hf Hf O O Hf O O Hf Hf O O O Hf O O O O O O O Hf O O Hf Hf Hf Hf O O Hf Hf O O O Hf Hf O O O O O O Hf O O Hf Hf O O O O Hf O O Hf O O O Hf O Hf O Ba Gd Ba O O O O Ba O O Ba Ba Ba O O Gd O", "tags": "01010001011101111101010101100000111011110001101110110101101000011001101012222211222222211221121212121111111222211221222111212212121221111122111111111111111111111", "positions_angstrom": [[0.085, 1.847, 6.454], [0.964, 8.008, 9.365], [5.733, 1.923, 9.117], [0.765, 4.991, 14.252], [9.48, 2.924, 5.823], [9.494, 8.159, 6.394], [8.336, 3.964, 6.45], [3.518, 10.537, 12.766], [6.788, 7.422, 6.164], [3.879, 2.978, 13.469], [6.865, 1.13, 9.949], [9.975, 3.944, 14.388], [6.843, 3.628, 5.875], [5.25, 3.225, 12.604], [5.382, 9.179, 10.795], [2.592, 6.54, 14.918], [7.335, 9.629, 13.934], [-0.006, 2.667, 15.312], [8.656, 5.58, 6.346], [-0.083, 8.144, 13.108], [0.212, 9.227, 6.745], [9.074, 4.343, 11.519], [4.4, 2.756, 8.722], [7.482, 4.017, 11.934], [8.275, 7.118, 6.826], [8.875, 6.801, 9.753], [2.05, 6.755, 12.429], [4.267, 8.167, 5.383], [3.259, 9.254, 6.133], [3.869, 7.798, 8.501], [1.657, 8.867, 6.022], [5.261, 3.991, 6.136], [6.893, 1.472, 11.547], [8.786, 7.887, 10.988], [2.195, 9.504, 13.012], [4.216, 2.88, 5.511], [4.143, 10.118, 11.303], [6.805, 2.702, 12.598], [9.209, 7.218, 12.418], [3.822, 3.486, 9.992], [1.594, 2.156, 5.905], [10.28, 0.24, 6.258], [2.362, 7.375, 8.929], [4.79, 7.974, 9.822], [9.668, 3.398, 12.869], [8.092, 7.309, 8.446], [8.333, 1.445, 9.343], [3.11, 1.619, 12.894], [3.082, 4.409, 13.201], [3.715, 9.208, 7.704], [6.668, 8.211, 13.521], [10.451, 6.753, 9.347], [5.203, 6.975, 6.062], [5.994, 8.295, 12.01], [8.313, 3.641, 8.03], [1.142, 8.669, 10.824], [1.399, 8.244, 12.346], [0.012, 2.103, 8.056], [8.267, 5.416, 10.251], [4.516, 6.73, 7.502], [3.172, 1.799, 6.182], [5.078, 5.465, 5.436], [3.427, 1.845, 7.793], [4.299, 2.863, 15.034], [9.775, 3.444, 10.304], [3.462, 0.288, 5.626], [4.916, 3.97, 7.748], [4.52, 10.136, 13.91], [6.46, 10.036, 9.942], [9.313, 2.744, 8.924], [2.13, 5.655, 13.679], [0.502, 9.185, 8.364], [9.785, 5.742, 12.146], [3.087, 4.838, 22.609], [0.61, 3.082, 24.366], [3.419, 6.587, 24.42], [8.669, 3.08, 24.421], [0.61, 6.585, 24.367], [3.165, 1.091, 18.36], [4.824, 10.322, 18.188], [1.976, 10.084, 22.894], [5.859, 10.086, 24.365], [4.564, 8.333, 23.995], [-0.687, 4.83, 23.996], [3.087, 1.335, 22.61], [0.559, 8.335, 22.408], [-0.688, 8.331, 23.995], [4.826, 10.604, 20.266], [-0.312, 9.885, 19.748], [-0.685, 1.33, 23.996], [7.227, 10.083, 22.893], [6.863, 4.727, 18.848], [1.894, 10.512, 20.753], [8.339, 1.332, 22.608], [8.369, 4.773, 20.236], [5.809, 8.331, 22.408], [7.18, 6.317, 20.881], [0.61, 10.083, 24.366], [-0.48, 9.246, 17.187], [5.861, 6.586, 24.368], [6.055, 1.461, 18.281], [1.166, 7.849, 18.631], [5.286, 4.831, 20.235], [-0.6, 3.426, 19.963], [4.967, 7.021, 19.887], [0.019, 7.943, 20.255], [6.648, 8.215, 20.214], [1.976, 6.587, 22.894], [4.562, 1.333, 23.996], [3.418, 10.084, 24.42], [5.857, 3.083, 24.365], [1.385, 9.883, 17.92], [8.515, 9.913, 18.253], [8.67, 6.581, 24.418], [0.559, 4.834, 22.41], [3.975, 6.661, 17.121], [7.226, 3.081, 22.894], [7.226, 6.582, 22.893], [3.416, 3.087, 24.422], [6.535, 9.133, 18.453], [7.27, 3.2, 20.886], [3.305, 8.975, 18.367], [8.337, 4.829, 22.61], [1.107, 4.905, 18.086], [1.976, 3.086, 22.893], [5.809, 1.333, 22.409], [8.04, 0.451, 16.49], [4.561, 4.835, 23.997], [6.512, 1.415, 20.196], [5.806, 4.835, 22.41], [1.832, 2.872, 20.719], [0.559, 1.336, 22.409], [8.337, 8.332, 22.606], [3.208, 6.992, 18.871], [5.642, 7.475, 14.526], [-0.57, 5.996, 20.089], [3.299, 1.4, 20.317], [1.805, 6.633, 20.757], [3.088, 8.336, 22.607], [8.669, 10.081, 24.42], [-0.014, 1.371, 20.188], [8.561, 8.071, 19.459], [1.165, 4.744, 20.008], [4.797, 2.852, 20.359], [0.052, 6.694, 16.4], [6.21, 0.613, 15.112], [2.155, 2.973, 16.776], [8.512, 1.206, 19.383], [1.928, 9.788, 16.077], [7.267, 2.293, 14.07], [5.094, 9.795, 16.365], [5.716, 5.29, 15.848], [7.938, 7.156, 13.397], [3.43, 4.977, 19.52], [9.733, 0.298, 14.518], [5.398, 5.214, 10.621], [8.673, 2.816, 17.259], [8.898, 4.771, 15.308], [0.586, 1.335, 18.313], [3.675, 8.407, 15.542], [7.228, 10.059, 20.868]]}, "run_times": ["melt and quench of 2 cells with the learned potential PET-MAD, 64 runs (161 atoms): 1,948 to 7,378 s each on 4 vCPUs (AMD EPYC, Intel Xeon).", "r²SCAN relaxation in VASP, 126 runs (161 atoms): 1,208 to 7,001 s each on 16 vCPUs (AMD EPYC, Intel Xeon).", "HSE06 single point in VASP, 4 runs (161 atoms): 1,937 to 2,268 s each on 16 vCPUs (AMD EPYC)."]}